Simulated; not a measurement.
{"material": "amorphous Ge₂Y₂O₇ on Si", "family": "amorphous insulators on silicon, germanium and other cubic channels", "design": {"channel": "Si", "host": "Ge", "guest": "Y", "share": 0.5, "nitrogen": 0}, "what": "one cell of amorphous Ge₂Y₂O₇", "formula": "Y20Ge20O70", "method": "Quenched from the melt with the learned potential PET-MAD, which also gave the vibrations, and relaxed with its cell in r²SCAN (our DFT code). The gap with vibrations is from one snapshot, so its difference from the gap at rest is noisy. A gap is at Γ. It passes over one filled level for every 20 anions, and up to as many empty ones that are spread over fewer than ten atoms. The optical permittivity is from r²SCAN in VASP.", "check_against_measurements": {"summary": "This method failed its check, against internal photoemission from one group on 12 channels and photoemission from seven groups on silicon. Between channels, a change in the insulator's conduction edge over the channel's valence edge was 0.68 eV off (root mean square), where 0.5 was allowed and predicting no change gives 0.70. A change of insulator was 0.69 eV off for electrons, against 0.64, and 0.87 for holes, against 0.92. Without silica, both were about twice as far off as predicting no change. Against internal photoemission, the conduction edges of insulators other than silica lay 0.5 eV too low on silicon, on average, and 0.5 eV too high on germanium. Barriers for holes were 0.7 eV too high on average, and Al₂O₃'s and HfO₂'s on silicon 0.9 to 2.3 eV too high. Nine of the alloy channels weren't compared, SiGe among them. The channel's gap, which the barrier for electrons subtracts, is unchecked, as are the density, the permittivity and the bonds.", "properties": {}}, "caveats": ["By our own rule, a cell is partly crystallised if its cations' strongest Bragg peak is over half a perfect crystal's. Glassy ones have 0.15 to 0.4 of it, and some lie between.", "The hybrid's gaps of these glasses can miss those of real films by about 2 eV either way. Silica's is 9.9 eV against a measured 8.9 (Afanas'ev and Stesmans, 2000)."], "quench_ps": 14.1, "partly_crystallised": false, "density_g_cm3": 4.767, "optical_permittivity_zz": 3.406, "gap_ev": {"r2scan": 3.746, "hse06": 4.816, "dielectric_dependent_pbe0": 5.977, "dielectric_dependent_pbe0_with_vibrations": 5.843}, "cations": {"Ge": {"anions_around": 4.2, "median_bond_angstrom": 1.769}, "Y": {"anions_around": 7.05, "median_bond_angstrom": 2.359}}, "largest_force_left_ev_angstrom": 0.037, "structure_from_learned_potential": {"lattice_angstrom": [[11.523, 0.0, 0.0], [0.0, 11.523, 0.0], [0.0, 0.0, 11.523]], "sites_fractional": [["Ge", 0.7862, 0.2438, 0.5248], ["O", 0.2667, 0.5885, 0.7716], ["O", 0.3856, 0.2445, 0.4206], ["Ge", 0.9948, 0.4524, 0.8615], ["O", 0.1532, 0.2043, 0.3859], ["O", 0.9769, 0.5496, 0.9764], ["O", 0.4654, 0.1427, 0.1453], ["Y", 0.7343, 0.318, 0.8729], ["O", 0.7677, 0.4538, 0.0428], ["O", 0.6547, 0.2994, 0.4795], ["O", 0.9268, 0.7033, 0.391], ["O", 0.3228, 0.567, 0.1173], ["O", 0.3231, 0.6908, 0.5371], ["O", 0.4085, 0.8068, 0.7544], ["Y", 0.9828, 0.7921, 0.2199], ["Ge", 0.9205, 0.0244, 0.4636], ["Y", 0.3743, 0.0142, 0.698], ["O", 0.0677, 0.1152, 0.0148], ["Ge", 0.9696, 0.7664, 0.517], ["Y", 0.227, 0.988, 0.9561], ["O", 0.5208, 0.3765, 0.226], ["Ge", 0.7057, 0.9406, 0.2091], ["Ge", 0.6084, 0.7266, 0.3647], ["O", 0.2418, 0.7902, 0.9314], ["Y", 0.6041, 0.4938, 0.5674], ["O", 0.3902, 0.414, 0.9277], ["O", 0.5737, 0.9208, 0.1376], ["O", 0.1138, 0.8047, 0.5513], ["O", 0.051, 0.4954, 0.4734], ["Y", 0.1595, 0.5925, 0.6025], ["Y", 0.4576, 0.2019, 0.958], ["O", 0.7805, 0.0928, 0.476], ["O", 0.5373, 0.1104, 0.6039], ["O", 0.9519, 0.4586, 0.2101], ["Ge", 0.1441, 0.2477, 0.008], ["Ge", 0.3319, 0.3901, 0.4475], ["O", 0.1019, 0.2516, 0.7049], ["Y", 0.0918, 0.0891, 0.2187], ["O", 0.6107, 0.173, 0.8341], ["O", 0.3958, 0.2305, 0.744], ["O", 0.5056, 0.6081, 0.674], ["Y", 0.1456, 0.4705, 0.1791], ["Ge", 0.5452, 0.223, 0.7055], ["O", 0.5979, 0.3218, 0.0028], ["O", 0.0833, 0.912, 0.0896], ["Ge", 0.2819, 0.1291, 0.4111], ["Ge", 0.764, 0.8458, 0.7886], ["Y", 0.5661, 0.217, 0.3171], ["Y", 0.6193, 0.9551, 0.5192], ["O", 0.9485, 0.0773, 0.8053], ["Ge", 0.8382, 0.5991, 0.6925], ["O", 0.4214, 0.0127, 0.8928], ["O", 0.4431, 0.6715, 0.9378], ["Y", 0.8832, 0.5095, 0.3871], ["Y", 0.071, 0.3078, 0.5203], ["Ge", 0.4371, 0.0056, 0.2063], ["O", 0.6114, 0.3609, 0.7072], ["Y", 0.2773, 0.8524, 0.4394], ["O", 0.8011, 0.1583, 0.0175], ["O", 0.8427, 0.6698, 0.1604], ["O", 0.7083, 0.0912, 0.2425], ["O", 0.914, 0.8654, 0.8188], ["O", 0.6882, 0.92, 0.6841], ["O", 0.3596, 0.9168, 0.1045], ["O", 0.0038, 0.1021, 0.5624], ["O", 0.1312, 0.3882, 0.945], ["O", 0.287, 0.038, 0.2866], ["O", 0.7445, 0.6957, 0.7597], ["O", 0.0935, 0.647, 0.157], ["O", 0.2022, 0.9789, 0.7717], ["O", 0.8508, 0.4848, 0.7906], ["O", 0.2719, 0.4577, 0.3265], ["Y", 0.9037, 0.9921, 0.9774], ["O", 0.2691, 0.0365, 0.5283], ["O", 0.6965, 0.856, 0.3403], ["Y", 0.4512, 0.5447, 0.2751], ["Y", 0.2388, 0.756, 0.1286], ["O", 0.6522, 0.5823, 0.3471], ["O", 0.8921, 0.8946, 0.5509], ["O", 0.08, 0.476, 0.7391], ["O", 0.2497, 0.3997, 0.575], ["O", 0.9358, 0.3054, 0.8754], ["O", 0.7884, 0.5417, 0.5619], ["O", 0.5567, 0.5447, 0.0932], ["O", 0.7238, 0.3106, 0.2177], ["O", 0.8372, 0.9174, 0.1426], ["O", 0.9655, 0.6745, 0.6439], ["O", 0.5048, 0.0234, 0.346], ["Ge", 0.636, 0.4062, 0.1216], ["Ge", 0.8054, 0.1908, 0.1648], ["O", 0.1795, 0.8093, 0.2959], ["O", 0.8934, 0.3203, 0.4532], ["O", 0.4601, 0.4661, 0.4533], ["O", 0.1671, 0.2738, 0.1537], ["Ge", 0.8835, 0.542, 0.0984], ["O", 0.5981, 0.7445, 0.5169], ["Ge", 0.4289, 0.5337, 0.0078], ["Ge", 0.4561, 0.7342, 0.6087], ["Y", 0.04, 0.9514, 0.6948], ["Ge", 0.3267, 0.7071, 0.838], ["O", 0.4678, 0.7369, 0.3048], ["O", 0.2642, 0.1944, 0.9318], ["O", 0.8311, 0.2493, 0.6752], ["O", 0.9865, 0.9687, 0.3423], ["Ge", 0.9643, 0.2141, 0.7523], ["O", 0.7031, 0.887, 0.9224], ["O", 0.9355, 0.1804, 0.2319], ["Y", 0.5193, 0.8686, 0.9585], ["Y", 0.2592, 0.3727, 0.7853], ["O", 0.4414, 0.8867, 0.5609]]}, "structure_after_r2scan": {"lattice_angstrom": [[11.713, -0.021, -0.065], [-0.021, 11.239, -0.088], [-0.065, -0.088, 11.514]], "sites_fractional": [["Ge", 0.7906, 0.2456, 0.5226], ["O", 0.2622, 0.5844, 0.7658], ["O", 0.3888, 0.243, 0.4239], ["Ge", 0.9958, 0.4549, 0.8533], ["O", 0.1561, 0.2064, 0.3879], ["O", 0.9709, 0.558, 0.9667], ["O", 0.4638, 0.1424, 0.1433], ["Y", 0.7358, 0.3153, 0.8755], ["O", 0.7653, 0.457, 0.0359], ["O", 0.6608, 0.3022, 0.4793], ["O", 0.9284, 0.6976, 0.3856], ["O", 0.3257, 0.5698, 0.1291], ["O", 0.3276, 0.6849, 0.5371], ["O", 0.3958, 0.8085, 0.7569], ["Y", 0.9778, 0.7908, 0.2187], ["Ge", 0.9221, 0.0216, 0.4637], ["Y", 0.3676, 0.0174, 0.6978], ["O", 0.0728, 0.1236, 0.0191], ["Ge", 0.9806, 0.7634, 0.5081], ["Y", 0.2265, 0.9937, 0.9555], ["O", 0.5238, 0.3775, 0.2234], ["Ge", 0.7023, 0.941, 0.2074], ["Ge", 0.6092, 0.7291, 0.3695], ["O", 0.2237, 0.7882, 0.9263], ["Y", 0.6135, 0.5051, 0.5802], ["O", 0.3885, 0.414, 0.9315], ["O", 0.5708, 0.9166, 0.1382], ["O", 0.123, 0.7992, 0.5426], ["O", 0.0641, 0.4905, 0.437], ["Y", 0.1634, 0.5911, 0.5932], ["Y", 0.4559, 0.2062, 0.9591], ["O", 0.7843, 0.0903, 0.4724], ["O", 0.5346, 0.1136, 0.6015], ["O", 0.9446, 0.4409, 0.2008], ["Ge", 0.1463, 0.2622, 0.0131], ["Ge", 0.3449, 0.3914, 0.4618], ["O", 0.1029, 0.2487, 0.7065], ["Y", 0.0912, 0.0927, 0.2203], ["O", 0.6077, 0.1703, 0.8353], ["O", 0.3962, 0.2314, 0.7449], ["O", 0.5047, 0.6108, 0.6877], ["Y", 0.1287, 0.4723, 0.2412], ["Ge", 0.5446, 0.2248, 0.708], ["O", 0.6001, 0.3202, 0.0047], ["O", 0.0741, 0.9142, 0.0906], ["Ge", 0.284, 0.1288, 0.4081], ["Ge", 0.7621, 0.8428, 0.7879], ["Y", 0.5655, 0.2195, 0.3194], ["Y", 0.6216, 0.9581, 0.5254], ["O", 0.9508, 0.0747, 0.8077], ["Ge", 0.8499, 0.5982, 0.6809], ["O", 0.4131, 0.0144, 0.8937], ["O", 0.4265, 0.6747, 0.943], ["Y", 0.8603, 0.5088, 0.3651], ["Y", 0.0697, 0.3083, 0.5217], ["Ge", 0.4341, 0.0039, 0.2042], ["O", 0.614, 0.3638, 0.7115], ["Y", 0.292, 0.8457, 0.4295], ["O", 0.8045, 0.1635, 0.0201], ["O", 0.8432, 0.6538, 0.1752], ["O", 0.7043, 0.0966, 0.2388], ["O", 0.9085, 0.8608, 0.8288], ["O", 0.706, 0.9332, 0.6826], ["O", 0.3563, 0.9092, 0.1034], ["O", 0.0051, 0.1008, 0.5643], ["O", 0.1292, 0.393, 0.9312], ["O", 0.2859, 0.0424, 0.2784], ["O", 0.7472, 0.695, 0.7332], ["O", 0.0845, 0.6376, 0.1614], ["O", 0.1973, 0.9822, 0.7709], ["O", 0.8539, 0.486, 0.7821], ["O", 0.2892, 0.4631, 0.3424], ["Y", 0.914, 0.9961, 0.9844], ["O", 0.2742, 0.0308, 0.5212], ["O", 0.6953, 0.86, 0.3423], ["Y", 0.453, 0.545, 0.281], ["Y", 0.2278, 0.7476, 0.1213], ["O", 0.6558, 0.584, 0.3414], ["O", 0.8995, 0.889, 0.5487], ["O", 0.0734, 0.4754, 0.7243], ["O", 0.2519, 0.3985, 0.579], ["O", 0.935, 0.3066, 0.8731], ["O", 0.7982, 0.5373, 0.5505], ["O", 0.5551, 0.5518, 0.0934], ["O", 0.7285, 0.3241, 0.2224], ["O", 0.8299, 0.9131, 0.1395], ["O", 0.9757, 0.6754, 0.638], ["O", 0.4989, 0.023, 0.3455], ["Ge", 0.637, 0.4131, 0.1203], ["Ge", 0.8049, 0.1981, 0.168], ["O", 0.1835, 0.8047, 0.2923], ["O", 0.896, 0.3219, 0.4504], ["O", 0.4748, 0.4632, 0.4644], ["O", 0.1617, 0.2912, 0.1598], ["Ge", 0.8889, 0.5356, 0.0916], ["O", 0.6005, 0.7363, 0.5224], ["Ge", 0.4235, 0.5356, 0.0162], ["Ge", 0.4542, 0.7333, 0.6157], ["Y", 0.0351, 0.9416, 0.7007], ["Ge", 0.3151, 0.7071, 0.8379], ["O", 0.4669, 0.7416, 0.3187], ["O", 0.2644, 0.2014, 0.9404], ["O", 0.8341, 0.2468, 0.6728], ["O", 0.9888, 0.9652, 0.3427], ["Ge", 0.9659, 0.2126, 0.7503], ["O", 0.686, 0.8664, 0.9147], ["O", 0.9323, 0.1743, 0.2343], ["Y", 0.5113, 0.8655, 0.9587], ["Y", 0.257, 0.3719, 0.7849], ["O", 0.4481, 0.8863, 0.5681]]}, "run_times": ["r²SCAN and HSE06 on the channel's crystal in our DFT code (8 atoms): 26 s on 16 vCPUs (Intel Xeon).", "melt, quench and vibrations of the glass with PET-MAD, 6 runs (110 atoms): 1,279 to 2,156 s each on 4 vCPUs (AMD EPYC, Intel Xeon).", "r²SCAN relaxation of the glass in our DFT code, 6 runs (110 atoms): 194 to 451 s each on 16 vCPUs (AMD EPYC, Intel Xeon).", "levels of the glass in our DFT code, once with HSE06 and twice with dielectric-dependent PBE0, 6 runs (110 atoms): 304 to 824 s each on 16 vCPUs (AMD EPYC, Intel Xeon).", "melt and quench of the insulator on the channel with PET-MAD, 10 runs (225 atoms): 1,049 to 1,300 s each on 16 vCPUs (AMD EPYC).", "r²SCAN relaxation of the stack in our DFT code, 10 runs (225 atoms): 110 to 532 s each on 16 vCPUs (AMD EPYC, Intel Xeon)."]}